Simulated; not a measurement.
{"formula": "PrBr2Cl", "space_group": "P2_1/m", "property": "relaxed structure and formation energy", "method": {"name": "r²SCAN+rVV10", "program": "our DFT code"}, "notes": ["A learned potential took the relaxation's first steps, and DFT finished it. No distortion of lower symmetry was looked for, except any that an order of spins or orbitals brings, so the crystal may be unstable against one.", "The hull is built from a list of measured and predicted phases of these elements, in the same method. Most of those were relaxed by a learned potential and then loosely by DFT, which in a few left the potential's cell as it was.", "A label such as Br1 counts that element's sites, in the structure's order.", "The formation energy is relative to double hcp Pr, solid Br₂ and Cl₂ molecules.", "Our list of phases has no other structure of this formula, so none was compared.", "Pr is calculated as trivalent, with its 4f electrons held in the core, so their moment and levels are left out. Its PAW file is pslibrary's, regenerated with an added f projector that was set by agreement with VASP.", "Holding 4f in the core leaves false steps in formation energy from one lanthanide to the next. The energy above the hull mostly cancels these steps. A frozen 4f shell overstates the lanthanides' contraction. In our r²SCAN tests against measured cells, insulators' volumes were typically 2% too large with Pr or Nd and 1 to 2% too small with Dy to Tm, against 0.5% too large with Y, La or Lu.", "The gap in r²SCAN+rVV10 is usually too narrow, but the 4f levels that are left out, above all Pr's and Tb's, can really lie inside a wide gap, and make the real one narrower still."], "values": {"formation_energy_eV_per_atom": -2.384, "energy_above_hull_meV_per_atom": 0, "band_gap_eV": 4.01, "gap_is_direct": false, "least_direct_gap_eV": 4.02, "density_g_per_cm3": 4.89, "volume_Å3_per_atom": 28.53, "magnetic_order_without_4f_moments": "none", "dimensions_of_bonding": 3, "is_polar": false, "nearest_neighbours_Å": {"Pr–Cl": 2.91, "Pr–Br": 3.06}, "neighbours": {"Pr": "3 Cl (2 at 2.91 and 1 at 2.94 Å) and 6 Br at 3.06 to 3.14 Å", "Br1": "3 Pr (2 at 3.07 and 1 at 3.13 Å)", "Br2": "3 Pr (2 at 3.06 and 1 at 3.14 Å)", "Cl": "3 Pr (2 at 2.91 and 1 at 2.94 Å)"}, "lowest_mixture_of_other_formulas": [{"formula": "PrBr3", "space_group": "P6_3/m", "share_of_atoms": 0.5, "formation_energy_eV_per_atom": -2.19, "structure_is_from": "the Materials Project"}, {"formula": "PrBrCl2", "space_group": "P2_1/m", "share_of_atoms": 0.5, "formation_energy_eV_per_atom": -2.577, "structure_is_from": "OQMD"}], "energy_above_that_mixture_meV_per_atom": -1}, "structure": {"cell": {"a": 7.54, "b": 4.389, "c": 7.716, "beta": 116.64}, "sites": [["Pr", "2e", 0.1641, 0.25, 0.3323], ["Br", "2e", 0.1262, 0.25, 0.911], ["Br", "2e", 0.5724, 0.25, 0.7068], ["Cl", "2e", 0.8169, 0.25, 0.4115]], "relaxed_in": "r²SCAN+rVV10", "before_relaxation": {"source": "a calculated one from the Open Quantum Materials Database", "space_group": "P2_1/m", "cell": {"a": 7.686, "b": 4.408, "c": 7.834, "beta": 117.51}, "sites": [["Pr", "2e", 0.1624, 0.25, 0.3339], ["Br", "2e", 0.1239, 0.25, 0.9121], ["Br", "2e", 0.5773, 0.25, 0.7042], ["Cl", "2e", 0.8168, 0.25, 0.411]]}}, "notes_on_the_results": {"notes": ["Through its 6 Br and 3 Cl, Pr shares faces with 2 Pr, and edges with 6 Pr.", "The relaxed crystal is itself among the listed phases, one from OQMD.", "No moments survive from a start with parallel spins.", "The band gap is indirect, from the zone-boundary point k = (0.5, 0, −0.5) to Γ. The least direct gap lies at Γ. Here k is in the reciprocal axes of the conventional cell."], "on_the_method": {"known_error": "On compounds with a large volume per atom in our tests, it missed measured formation enthalpies by 0.06 eV per atom and volumes by 1.7% on average. Its competing phases and elements may have used any of our builds. Put on one zero, their energies agreed within 0.13 meV per atom in nine of ten, but about one magnetic run in fifty ended in another state."}}, "run_times": {"relaxation_and_ground_state": ["The learned potential PET-OMat, first guess at the structure, which DFT may not use (8 atoms): 10 s on 4 vCPUs (AMD EPYC).", "Our DFT code, r²SCAN+rVV10 single point, 2 runs (8 atoms): 11 s (48 k-points, spin-polarised) and 16 s (180 k-points) on 4 vCPUs (Intel Xeon).", "Our DFT code, r²SCAN+rVV10 relaxation (8 atoms, 48 k-points, 6 steps): 7 s on 16 vCPUs (Intel Xeon).", "Our DFT code, r²SCAN+rVV10 single point with band energies (8 atoms, 48 k-points, bands at 94 k-points): 8 s on 16 vCPUs (Intel Xeon).", "Our DFT code, r²SCAN+rVV10 single point with band energies (8 atoms, 48 k-points, bands at 10 k-points): 9 s on 4 vCPUs (Intel Xeon).", "Together these used 7.1 vCPU-minutes."]}}